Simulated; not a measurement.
{"formula": "Ca8Mg2Cu", "space_group": "C2/m", "property": "plasma frequency and Fermi velocity", "method": {"name": "r²SCAN", "program": "The DFT code and BoltzTraP2 26.3.1", "known_error": "In our tests on 28 metals, its plasma frequencies missed the measured ones by 13% in the median and were mostly too high, most of all in the magnets Fe and FeSn, at 1.7 and 2.6 times the measured."}, "notes": ["BoltzTraP2 interpolated the bands from 10298 irreducible k-points. The sums over the Fermi surface are at 300 K, without spin–orbit coupling. The plasma frequency is Drude's, unscreened. All electrons are taken to have one mean free path λ, which isn't calculated. Correlations that make electrons heavier are left out."], "structure": {"cell": {"a": 19.217, "b": 5.778, "c": 7.294, "beta": 109.39}, "sites": [["Ca", "4i", 0.0929, 0, 0.4195], ["Ca", "4i", 0.1431, 0, 0.9528], ["Ca", "4i", 0.2948, 0, 0.7183], ["Ca", "4i", 0.4847, 0, 0.2189], ["Mg", "4i", 0.3187, 0, 0.2805], ["Cu", "2a", 0, 0, 0]], "relaxed_in": "r²SCAN", "starting_structure": "a calculated one from the Alexandria database"}, "values": {"plasma_frequency_eV": 3.19, "rms_fermi_velocity_1e5_m_per_s": 3.51, "resistivity_times_mean_free_path_1e-16_ohm_m2": 19.1, "lowest_plasma_frequency_eV": 3.08, "highest_plasma_frequency_eV": 3.35, "resistivity_times_mean_free_path_along_best_axis_1e-16_ohm_m2": 18.0, "resistivity_times_mean_free_path_along_worst_axis_1e-16_ohm_m2": 20.3}, "ground_state": {"method": "r²SCAN", "program": "dft", "energy_above_hull_meV_per_atom": 62, "magnetic_order": "none"}, "notes_on_the_results": {"notes": ["The plasma frequency is 3.35 eV at 4° from a, 3.12 at 4° from the normal to the ab plane and 3.08 along b, with a root mean square of 3.19. On their own k-mesh, these sums have 1.10 states per eV and atom at the Fermi level.", "The resistivity times λ is 18.0 × 10⁻¹⁶ Ω m² along a, 19.1 along b and 20.3 normal to the ab plane, with a harmonic mean of 19.1."]}, "run_times": {"this_property": ["r²SCAN single point with band energies, 17 runs (11 atoms, 144 k-points): from 16 s (bands at 58 k-points) to 77 s (bands at 1,716 k-points) on 16 vCPUs (AMD EPYC), summing to 12 min.", "BoltzTraP2, band interpolation and Boltzmann transport, 4 runs (11 atoms, 9 bands): from 3 s (58 irreducible k-points) to 9 s (1,214 irreducible k-points) on 4 vCPUs (AMD EPYC), summing to 20 s.", "BoltzTraP2, band interpolation and Boltzmann transport, 2 runs (11 atoms, 9 bands): 34 s (3,302 irreducible k-points) and 10 min (10,298 irreducible k-points) on 32 vCPUs (AMD EPYC).", "Together these used 9.0 vCPU-hours."]}}